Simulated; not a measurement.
{"formula": "Cs3KHg2F8", "space_group": "P-3m1", "property": "relaxed structure and formation energy", "method": {"name": "r²SCAN", "program": "dft", "known_error": "On oxides and halides in our tests, it missed measured formation enthalpies by 0.07 eV per atom and volumes by 1% on average. Its competing phases and elements may have used any of our builds. Put on one zero, their energies agreed within 0.13 meV per atom in nine of ten, but about one magnetic run in fifty ended in another state."}, "notes": ["A learned potential took the relaxation's first steps, and DFT finished it. No distortion of lower symmetry was looked for, except any that an order of spins or orbitals brings, so the crystal may be unstable against one.", "The values with spin–orbit coupling rest on a further run, with no atom moved. All the others leave it out.", "The hull is built from a list of measured and predicted phases of these elements, in the same method. Most of those were relaxed by a learned potential and then loosely by DFT, which in a few left the potential's cell as it was.", "A label such as Cs1 counts that element's sites, in the structure's order.", "The formation energy is relative to bcc Cs, bcc K, solid Hg and F₂ molecules.", "Our list of phases has no other structure of this formula, so none was compared.", "The gap of a halide in r²SCAN is typically 25 to 35% too narrow, by our tests."], "values": {"formation_energy_eV_per_atom": -2.323, "energy_above_hull_meV_per_atom": 88, "cohesive_energy_eV_per_atom": 3.1, "band_gap_eV": 3.46, "gap_is_direct": false, "least_direct_gap_eV": 3.52, "density_g_per_cm3": 5.19, "volume_Å3_per_atom": 22.64, "magnetic_order": "none", "formation_energy_with_spin_orbit_eV_per_atom": -2.32, "band_gap_with_spin_orbit_eV": 3.37, "least_direct_gap_with_spin_orbit_eV": 3.42, "dimensions_of_bonding": 3, "is_polar": false, "nearest_neighbours_Å": {"Hg–F": 2.08, "K–F": 2.53, "Cs–F": 2.8}, "neighbours": {"Cs1": "12 F (6 at 3.35 and 6 at 3.78 Å) [CsF₁₂ icosahedron]", "Cs2": "10 F (1 at 2.80, 3 at 3.19 and 6 at 3.30 Å)", "K": "6 F at 2.53 Å [KF₆ octahedron, angles 83 to 97°]", "Hg": "4 F (1 at 2.08 and 3 at 2.20 Å) [HgF₄, with angles of 91 and 125°]", "F1": "1 Hg at 2.08 Å and 4 Cs (1 at 2.80 and 3 at 3.78 Å)", "F2": "1 Hg at 2.20 Å, 1 K at 2.53 Å and 4 Cs (1 at 3.19, 2 at 3.30 and 1 at 3.35 Å)"}, "shortest_distances_of_other_pairs_Å": {"Cs–K": 3.86, "Cs–Hg": 3.88}, "lowest_mixture_of_other_formulas": [{"formula": "Cs3Hg2F7", "space_group": "I4/mmm", "share_of_atoms": 0.857, "formation_energy_eV_per_atom": -2.324, "structure_is_from": "OQMD"}, {"formula": "KF", "space_group": "Fm-3m", "share_of_atoms": 0.143, "formation_energy_eV_per_atom": -2.929, "structure_is_from": "the Materials Project"}], "energy_above_that_mixture_meV_per_atom": 88}, "structure": {"cell": {"a": 6.467, "c": 8.752}, "sites": [["Cs", "1a", 0, 0, 0], ["Cs", "2d", "1/3", "2/3", 0.3867], ["K", "1b", 0, 0, 0.5], ["Hg", "2d", "1/3", "2/3", 0.8298], ["F", "2d", "1/3", "2/3", 0.0672], ["F", "6i", 0.1721, 0.8279, 0.6867]], "relaxed_in": "r²SCAN", "before_relaxation": {"source": "a calculated one from the Alexandria database", "space_group": "P-3m1", "cell": {"a": 6.72, "c": 8.795}, "sites": [["Cs", "1a", 0, 0, 0], ["Cs", "2d", "1/3", "2/3", 0.3821], ["K", "1b", 0, 0, 0.5], ["Hg", "2d", "1/3", "2/3", 0.8225], ["F", "2d", "1/3", "2/3", 0.0637], ["F", "6i", 0.1716, 0.8284, 0.6852]]}}, "notes_on_the_results": {"notes": ["No moments survive from a start with parallel spins.", "The band gap is indirect, from A to Γ. The least direct gap lies at Γ."]}, "run_times": {"relaxation_and_ground_state": ["The learned potential PET-MAD, first guess at the structure, which DFT may not use (14 atoms): 14 s on 4 vCPUs (AMD EPYC).", "r²SCAN single point, 3 runs (14 atoms): from 5 s (18 k-points) to 16 s (144 k-points) on 4 vCPUs (Intel Xeon), summing to 33 s.", "r²SCAN relaxation (14 atoms, 36 k-points, 5 steps): 12 s on 4 vCPUs (Intel Xeon).", "r²SCAN single point with band energies, 2 runs (14 atoms, 36 k-points): 12 s (bands at 30 k-points) and 18 s (bands at 46 k-points) on 4 vCPUs (Intel Xeon).", "r²SCAN+SOC single point with band energies (14 atoms, 18 k-points, bands at 9 k-points): 12 s on 16 vCPUs (Intel Xeon).", "Together these used 9.1 vCPU-minutes."]}}